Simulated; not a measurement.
{"formula": "AgIn4Bi", "space_group": "C2/m", "property": "optical response and colour of a metal", "method": {"name": "r²SCAN", "program": "dft", "known_error": "In our tests on 21 metals, its reflectance near 633 nm missed the measured one by 4 percentage points in the median, but by 19 to 28 in copper, TiN and AuAl₂, and in an earlier test by 38 in VN."}, "notes": ["The spectrum is that of independent particles, without local fields or spin–orbit coupling. The free electrons' damping isn't calculated, but taken as 0.1 eV. The transitions between bands are smeared by 0.1 eV, and their lifetimes, which would smooth peaks and dips, are left out.", "A reflectance is a flat surface's at normal incidence, and the colour is that of its mirror reflection in daylight. They and ε are means over polarisations. The film is free-standing and has that mean ε, and the sunlight is AM1.5G. The sphere is far smaller than the wavelength, and a value for a range is a mean over photon energy.", "The lowest plasmon is taken as the first energy at which ε₁ rises through zero with an ε₂ under 2, or under 5 if that zero is sharp. The strongest peak of energy loss can lie far higher. Over 8 eV ε₁ often grazes zero, so the plasmon can be many eV wide, and another zero could have counted. Its energy hasn't been tested against measurement.", "The remaining notes are on the crystal's structure and ground state.", "The crystal's structure is within 0.1 Å of space group Immm."], "values": {"unscreened_plasma_energy_of_free_electrons_eV": 5.22, "least_unscreened_plasma_energy_over_polarisations_eV": 4.21, "polarisation_of_plasmon_and_onset": "in the direction in which the crystal conducts best", "lowest_plasmon_eV": 10.92, "interband_onset_eV": null, "reflectance_percent": {"450 nm": 79, "550 nm": 81, "633 nm": 81, "650 nm": 81}, "permittivity_at_633_nm": {"ε1": -31, "ε2": 25}, "interband_ε2": {"0.5 eV": 160, "0.75 eV": 101, "1 eV": 75, "1.25 eV": 58, "1.5 eV": 44, "2 eV": 23, "3 eV": 8.8, "5 eV": 2.3}, "plasmonic_quality_−ε1/ε2_at_633_nm": 1.2, "colour_CIELAB": {"L*": 92, "a*": 0, "b*": 1, "C*": 1}, "sunlight_absorbed_by_an_opaque_piece_percent": 19, "daylight_through_a_10_nm_film_percent": 15, "width_of_hyperbolic_range_eV": 0.0, "absorption_of_a_small_sphere_in_water_um2_per_um3": {"400 to 700 nm": 8.1, "700 to 1350 nm": 1.9}, "mean_interband_ε2_from_800_to_2500_nm": 81}, "structure": {"cell": {"a": 15.895, "b": 7.297, "c": 5.878, "beta": 111.32}, "sites": [["Ag", "4i", -0.0009, 0, 0.2611], ["In", "4g", 0, 0.3125, 0], ["In", "4i", 0.1825, 0, 0.1835], ["In", "8j", 0.1141, 0.2887, 0.6127], ["Bi", "4i", 0.2763, 0, 0.7759]], "relaxed_in": "r²SCAN", "starting_structure": "a calculated one from the Alexandria database"}, "ground_state": {"method": "r²SCAN", "program": "dft", "energy_above_hull_meV_per_atom": 109, "magnetic_order": "none"}, "notes_on_the_results": {"notes": ["The free electrons' plasma energy is 5.22 eV (6.1 at 3° from c, 5.2 nearly perpendicular to the bc plane and 4.2 along b). The plasmon is given for light polarised in the direction in which the crystal conducts best. With the transitions between bands, the lowest plasmon lies at 10.92 eV, where that polarisation's ε₁ rises through zero and ε₂, with the free electrons' part, is 0.50.", "For light polarised in the direction in which the crystal conducts best, the ε₂ of the transitions between bands is already over 1 at 0.3 eV, the lowest energy that is looked at, so no onset is given. A clear window, in which it stays under 1 just above the plasmon, is looked for only where the plasmon lies under 5 eV.", "The absorption of a small sphere of it in water has no strong, clear peak between 0.5 and 5 eV, but rises to 145 μm² per μm³ by 5 eV. The sphere's plasmon needs ε₁ near −3.5 and a small ε₂."]}, "run_times": {"this_property": ["r²SCAN single point with independent-particle optics (12 atoms, 192 k-points, 96-point k-mesh for the optics, 178 bands, k·p interpolation between the k-points): 40 s on 16 vCPUs (AMD EPYC)."]}}